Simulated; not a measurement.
{"formula": "Au5GaBi", "space_group": "P4/mmm", "property": "optical response and colour of a metal", "method": {"name": "r²SCAN", "program": "dft", "known_error": "In our tests on 21 metals, its reflectance near 633 nm missed the measured one by 4 percentage points in the median, but by 19 to 28 in copper, TiN and AuAl₂, and in an earlier test by 38 in VN."}, "notes": ["The spectrum is that of independent particles, without local fields or spin–orbit coupling. The free electrons' damping isn't calculated, but taken as 0.1 eV. The transitions between bands are smeared by 0.1 eV, and their lifetimes, which would smooth peaks and dips, are left out.", "A reflectance is a flat surface's at normal incidence, and the colour is that of its mirror reflection in daylight. They and ε are means over polarisations. The film is free-standing and has that mean ε, and the sunlight is AM1.5G. The sphere is far smaller than the wavelength, and a value for a range is a mean over photon energy.", "r²SCAN puts the filled d bands of Au too high, so any transitions from them begin too low, in a true metal by some tenths of an eV.", "The lowest plasmon is taken as the first energy at which ε₁ rises through zero with an ε₂ under 2, or under 5 if that zero is sharp."], "values": {"unscreened_plasma_energy_of_free_electrons_eV": 6.17, "least_unscreened_plasma_energy_over_polarisations_eV": 5.54, "polarisation_of_plasmon_and_onset": "across c", "lowest_plasmon_eV": null, "interband_onset_eV": null, "reflectance_percent": {"450 nm": 62, "550 nm": 70, "633 nm": 73, "650 nm": 74}, "permittivity_at_633_nm": {"ε1": -17, "ε2": 18}, "interband_ε2": {"0.5 eV": 95, "0.75 eV": 64, "1 eV": 58, "1.25 eV": 39, "1.5 eV": 27, "2 eV": 17, "3 eV": 9.2, "5 eV": 5.2}, "plasmonic_quality_−ε1/ε2_at_633_nm": 0.95, "colour_CIELAB": {"L*": 87, "a*": 1, "b*": 6, "C*": 6}, "sunlight_absorbed_by_an_opaque_piece_percent": 26, "daylight_through_a_10_nm_film_percent": 25, "width_of_hyperbolic_range_eV": 0.0, "absorption_of_a_small_sphere_in_water_um2_per_um3": {"400 to 700 nm": 18, "700 to 1350 nm": 2.8}, "mean_interband_ε2_from_800_to_2500_nm": 54}, "structure": {"cell": {"a": 4.073, "c": 8.547}, "sites": [["Au", "1a", 0, 0, 0], ["Au", "4i", 0, 0.5, 0.2395], ["Ga", "1c", 0.5, 0.5, 0], ["Bi", "1b", 0, 0, 0.5]], "relaxed_in": "r²SCAN", "starting_structure": "a calculated one from the Alexandria database"}, "ground_state": {"method": "r²SCAN", "program": "dft", "energy_above_hull_meV_per_atom": 100, "magnetic_order": "none"}, "notes_on_the_results": {"notes": ["The free electrons' plasma energy is 6.17 eV (6.5 across c and 5.5 along c). The plasmon is given for light polarised across c, where the crystal conducts best. That polarisation's ε₁ first rises through zero at 9.56 eV, but with an ε₂ of 2.1 that is too damped to count as a plasmon. With such a loss a zero counts only if its width is under a fifth of its energy, and this one's width is 4.03 eV. That polarisation has no plasmon up to 22 eV.", "For light polarised across c, the ε₂ of the transitions between bands is already over 1 at 0.3 eV, the lowest energy that is looked at, so no onset is given.", "At 633 nm, depending on the polarisation, it reflects 72% across c and 76% along c, a contrast of 5 points by the unrounded values.", "The absorption of a small sphere of it in water has no strong, clear peak between 0.5 and 5 eV, but rises to 100 μm² per μm³ by 5 eV. The sphere's plasmon needs ε₁ near −3.5 and a small ε₂."]}, "run_times": {"this_property": ["r²SCAN single point with independent-particle optics (7 atoms, 432 k-points, 106 bands, k·p interpolation between the k-points): 49 s on 4 vCPUs (AMD EPYC)."]}}